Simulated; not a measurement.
{"property": "cleavage", "host": "Ti2AlN", "host_structure": "MAX-phase", "plane": "(0 0 0 1)", "series": ["The cleavage of MAX-phase Ti2AlN", "The cleavage of MAX-phase crystals on (0 0 0 1)"], "definition": "The work of separation is the energy to part the crystal at a cut, per unit area, and so is the sum of the two new faces' energies. The rigid one moves the two sides apart with no atom relaxed, and the traction is its slope with the opening. The cut is the one with the lowest relaxed work that was found in the plane's own cell, and the lowest work also counts any wider cell that was searched. Griffith's toughness is the stress intensity at which a sharp mode-I crack on this plane releases the lowest work, by anisotropic elasticity in plane strain. It is given as a range over the directions of the crack's front. It leaves out lattice trapping and plastic flow, so a ductile metal's real toughness is far higher. The z axis is the plane's normal, so a slab's upper face is (0 0 0 1).", "method": "r²SCAN in VASP 6.6.1 (a patched build), on 16 atoms that are 27.2 Å thick, in a cell of 2.98 × 2.98 Å at 60°, with about 12.5 Å of vacuum once they're apart. The learned potential PET-MAD ranked 2 cuts of the plane's own cell, and searched the lowest for other forms, in 60 relaxations from shakes and bursts of heat. It searched 1 doubled cell and the 2×2 one likewise, for reconstructions and stepped cuts, in 311 more. r²SCAN then relaxed the starts that are listed, and every value and structure here is DFT's. No atom was added or removed, and a reconstruction of a longer period would be missed. Forms in which N or O pairs as in a molecule were left out, where there was any other. Proposed forms in which a layer peels off were left out, since in a metastable crystal they begin another phase. So were clean faces on which the search's heat or hard shakes had put an atom on another element's site, or sunk one metal below another, which takes diffusion. The slab's middle, with 5 of its atoms, was held as in the crystal. The rest was relaxed on 64 k-points, and the energy is on 169 k-points, with Methfessel–Paxton smearing of 0.2 eV and, where its faces differ, a dipole correction. A relaxation had that only if the slab has a gap and its two vacuum levels differ by over 1 eV. The closed cell has the same points in the plane, and its cut was opened by lengthening its third vector. All values are from plane waves to 600 eV and the PAW datasets Ti_sv_GW, Al and N_GW_new. Stresses were corrected for the basis's Pulay stress. Moments, parallel on each face, were tried on any d elements among the atoms that lose bonds, and then also on any C or N that loses about three or more. A magnetic state is given if it's over 4 meV lower, so where moments are just setting in, a traction can be too high by a few per cent of the peak. PBEsol, RPBE and r²SCAN+rVV10 repeated the key energies, and the traction at r²SCAN's peak, as single points on its structures, strained to their own lattices, but for r²SCAN+rVV10, which is on r²SCAN's. The other functionals had the starting moments of r²SCAN's magnetic states, and tried no others. Bader's charges are from critic2. Neighbours are listed out to 2.53 Å, or to 1.22 times the nearest one's distance if that is more, and gaps are those on the k-mesh. There is no spin–orbit coupling, zero-point motion or temperature.", "known_errors": "The main method missed its check against published measurements, most of them taken from abstracts or at second hand: Griffith's toughness was off by 64% (1.3 MPa√m) at the median of 12 measured planes of metallic crystals, and too low in 9, as plastic flow adds to the real one, and the order was right in 60% of the pairs whose measurements differ by over 30%. The plane of lowest toughness was one that is seen to cleave most readily in 36 of 47 crystals. In a sample of planes, a finer k-mesh or a thicker slab moved the work by under 1%, but by 3% where a face reconstructs deeply. Single points in a second code, our DFT code, on the same structures gave most works within 2%, and all within about 4%. With dispersion a slab still attracts its images: twice the vacuum raised such functionals' works by up to 0.013 J/m², which is 3% of a layered crystal's. A harder search of the wider cells was then added wherever a wider form competes, except in metallic elements, but such a plane may have a still lower one. The traction is that of the cut of the lowest rigid work, and on the learned potential another cut's peak is over 10% lower in 4% of planes.", "doubts": ["Some of these results are doubtful; see the notes after them."], "rigid_work_of_separation_J_per_m2": {"r2SCAN": 4.7, "PBEsol": 4.73, "RPBE": 4.15, "r2SCAN+rVV10": 5.08}, "relaxed_work_of_separation_J_per_m2": {"r2SCAN": 4.69, "PBEsol": 4.72, "RPBE": 4.13, "r2SCAN+rVV10": 5.07}, "agreement_on_the_lowest_work": "The methods span 0.94 J/m², or 20% of their mean size.", "peak_traction_GPa": {"r2SCAN": 29.0, "PBEsol": 27.9, "RPBE": 25.4, "r2SCAN+rVV10": 29.7}, "agreement_on_the_traction": "The methods span 4.3 GPa, or 15% of their mean size.", "opening_at_the_peak_r2SCAN_ang": 0.7, "Griffith_toughness_r2SCAN_MPa_sqrt_m": [1.2, 1.2], "stiffness_along_the_normal_r2SCAN_GPa": 312, "cut": {"bonds_broken_in_the_cell": "3 Ti–Al of 2.82 Å", "outermost_atoms": "1 Ti on the upper face and 1 Al on the lower", "gap_between_its_atomic_planes_ang": 2.24, "bonds_broken_per_nm2": 39.1, "rigid_work_per_broken_bond_r2SCAN_eV": 0.75}, "perfect_crystal_r2SCAN": {"space_group": "P6_3/mmc (194)", "conventional_cell_to_which_the_indices_refer": {"a_ang": 2.976, "c_ang": 13.617, "gamma": 120.0}, "atoms": [{"element": "Al", "neighbours_ang": "6 Ti at 2.822, 6 Al at 2.976", "bader_charge_e": -0.8}, {"element": "Ti", "neighbours_ang": "3 N at 2.076", "bader_charge_e": 1.33}, {"element": "N", "neighbours_ang": "6 Ti at 2.076", "bader_charge_e": -1.87}]}, "rigid_opening_r2SCAN": {"columns": ["opening_ang", "energy_J_per_m2", "traction_GPa", "largest_moment_muB"], "rows": ["0 | 0.0 | -0.17 | –", "0.15 | 0.106 | 13.1 | –", "0.3 | 0.372 | 21.6 | –", "0.45 | 0.738 | 26.4 | –", "0.6 | 1.153 | 28.6 | –", "0.7 | 1.442 | 29.0 | –", "0.8 | 1.731 | 28.6 | –", "1.05 | 2.414 | 25.8 | –", "1.4 | 3.214 | 19.9 | –", "1.9 | 4.001 | 11.5 | –", "2.6 | 4.458 | 3.33 | 0.36", "3.6 | 4.635 | 0.71 | 0.45", "apart | 4.698 | – | 0.48"]}, "starts_on_the_coarser_mesh_r2SCAN": [{"start": "the rigid cut", "work_J_per_m2": 4.78}, {"start": "a trial of moments", "work_J_per_m2": 4.69, "ended": "as the one given"}, {"start": "a shake of the best", "work_J_per_m2": 4.69}], "relaxed_slab_r2SCAN": {"work_function_eV": {"upper_face": 4.53, "lower_face": 3.97}, "moment_muB_per_cell": 0.71, "outermost_atoms_of_the_upper_face": [{"element": "Ti", "depth_ang": 0.0, "moved_outwards_ang": -0.03, "moved_sideways_ang": 0.0, "neighbours_ang": "3 N at 2.066", "bader_charge_e": 1.02, "moment_muB": 0.43}, {"element": "N", "depth_ang": 1.15, "moved_outwards_ang": -0.01, "moved_sideways_ang": 0.0, "neighbours_ang": "6 Ti at 2.070", "bader_charge_e": -1.94, "moment_muB": -0.02}, {"element": "Ti", "depth_ang": 2.31, "moved_outwards_ang": 0.0, "moved_sideways_ang": 0.0, "neighbours_ang": "3 N at 2.073", "bader_charge_e": 1.32, "moment_muB": -0.07}], "outermost_atoms_of_the_lower_face": [{"element": "Al", "depth_ang": 0.0, "moved_outwards_ang": -0.01, "moved_sideways_ang": 0.0, "neighbours_ang": "3 Ti at 2.808, 6 Al at 2.976", "bader_charge_e": -0.41, "moment_muB": 0.0}, {"element": "Ti", "depth_ang": 2.22, "moved_outwards_ang": 0.0, "moved_sideways_ang": 0.0, "neighbours_ang": "3 N at 2.085", "bader_charge_e": 1.33, "moment_muB": 0.0}], "structure": {"cell_ang": [[2.976, 0.0, 0.0], [1.488, 2.577, 0.0], [0.0, 0.0, 37.5]], "atoms_ang": ["Al -1.488 0.859 6.265", "Ti -1.488 -0.859 8.486", "N 0.000 0.000 9.668", "Ti -1.488 0.859 10.826", "Al -1.488 -0.859 13.059", "Ti -1.488 0.859 15.297", "N 0.000 0.000 16.463", "Ti -1.488 -0.859 17.628", "Al -1.488 0.859 19.867", "Ti -1.488 -0.859 22.106", "N 0.000 0.000 23.271", "Ti -1.488 0.859 24.439", "Al -1.488 -0.859 26.670", "Ti -1.488 0.859 28.911", "N 0.000 0.000 30.071", "Ti -1.488 -0.859 31.219"]}}, "notes_on_the_results": {"doubts": ["r²SCAN gave the host's atoms at the faces moments of up to 0.48 μB, though the crystal isn't a magnet. It tends to overstate metals' magnetism."]}, "run_times": ["r²SCAN relaxation of the crystal, in VASP (8 atoms): 540 s on 32 vCPUs (AMD EPYC).", "a search of cuts and their faces on the learned potential PET-MAD (16 atoms): 152 s on 16 vCPUs (AMD EPYC).", "r²SCAN relaxation of a slab, in VASP, 2 runs (16 atoms): 381 to 1,133 s each on 16 vCPUs (AMD EPYC).", "r²SCAN relaxation of a slab, from a shake, in VASP (16 atoms): 2,917 s on 16 vCPUs (AMD EPYC).", "r²SCAN single point of the closed cell, in VASP (16 atoms): 213 s on 16 vCPUs (AMD EPYC).", "r²SCAN single point of a slab, in VASP, 2 runs (16 atoms): 1,123 to 1,147 s each on 16 vCPUs (AMD EPYC).", "r²SCAN single point of a partly opened cut, in VASP, 11 runs (16 atoms): 172 to 794 s each on 16 vCPUs (AMD EPYC, Intel Xeon).", "PBEsol relaxation of the crystal, in VASP (8 atoms): 141 s on 32 vCPUs (AMD EPYC).", "PBEsol single point of the closed cell, in VASP (16 atoms): 125 s on 16 vCPUs (AMD EPYC).", "PBEsol single point of a slab, in VASP, 4 runs (16 atoms): 601 to 3,554 s each on 16 vCPUs (AMD EPYC, Intel Xeon).", "PBEsol single point of a partly opened cut, in VASP (16 atoms): 96 s on 16 vCPUs (AMD EPYC).", "RPBE relaxation of the crystal, in VASP (8 atoms): 120 s on 32 vCPUs (AMD EPYC).", "RPBE single point of the closed cell, in VASP (16 atoms): 122 s on 16 vCPUs (AMD EPYC).", "RPBE single point of a slab, in VASP, 3 runs (16 atoms): 446 to 590 s each on 16 vCPUs (AMD EPYC).", "RPBE single point of a partly opened cut, in VASP (16 atoms): 96 s on 16 vCPUs (Intel Xeon).", "r²SCAN+rVV10 single point of the closed cell, in VASP (16 atoms): 199 s on 16 vCPUs (AMD EPYC).", "r²SCAN+rVV10 single point of a slab, in VASP, 2 runs (16 atoms): 980 to 1,108 s each on 16 vCPUs (AMD EPYC, Intel Xeon).", "r²SCAN+rVV10 single point of a partly opened cut, in VASP (16 atoms): 262 s on 16 vCPUs (AMD EPYC).", "a search of faces in a wider cell on the learned potential PET-MAD, 2 runs (32 to 64 atoms): 225 to 733 s each on 16 vCPUs (Intel Xeon).", "r²SCAN phonons and stiffness of the unstrained crystal, in VASP (32 atoms): 13,838 s on 32 vCPUs (AMD EPYC)."]}